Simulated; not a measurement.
{"formula": "Cs3SrCu2(SCN)7", "space_group": "I-42m", "property": "spin–orbit splittings at the band edges", "method": {"name": "r²SCAN with spin–orbit coupling", "program": "dft", "known_error": "In our tests on 11 semiconductors with no atom heavier than tellurium, r²SCAN's split-off energies were typically 5% under the measured ones (in Carrier and Wei, arXiv:cond-mat/0403409), while its gaps are usually too narrow, and its spin splittings have had only one test against measurement (Sakano et al., arXiv:1205.3005)."}, "notes": ["The bands, and so the gap, were made self-consistent with spin–orbit coupling, with no atom moved.", "Coordinates of k are in the reciprocal axes of the conventional cell.", "The remaining notes are on the crystal's structure and ground state.", "r²SCAN puts Cu's and Ag's filled d levels too high, so such a compound's gap is typically 0.6 to 1.1 eV too narrow, and can close."], "structure": {"cell": {"a": 10.842, "c": 19.944}, "sites": [["Cs", "4c", 0, 0.5, 0], ["Cs", "8i", 0.2356, 0.2356, 0.2014], ["Sr", "4e", 0, 0, 0.4046], ["Cu", "8i", 0.1465, 0.1465, 0.9026], ["C", "4e", 0, 0, 0.2069], ["C", "8i", 0.2107, 0.2107, 0.5041], ["C", "16j", 0.0748, 0.316, 0.355], ["N", "4e", 0, 0, 0.2656], ["N", "8i", 0.1346, 0.1346, 0.4988], ["N", "16j", 0.0021, 0.2365, 0.3605], ["S", "4e", 0, 0, 0.1238], ["S", "8i", 0.1828, 0.1828, 0.0145], ["S", "16j", 0.0726, 0.3235, 0.848]], "relaxed_in": "r²SCAN", "starting_structure": "a calculated one from the Materials Project"}, "values": {"r²SCAN_gap_without_the_coupling_eV": 3.29, "r²SCAN_gap_with_the_coupling_eV": 3.27, "valence_top_at": "zone-boundary point k = (0, 0, 1)", "conduction_bottom_at": "Γ", "valence_spin_splitting_meV": 0, "valence_spin_splitting_coefficient_α_eV_Å": "under 0.05", "conduction_spin_splitting_meV": 0, "conduction_spin_splitting_coefficient_α_eV_Å": "under 0.05"}, "ground_state": {"method": "r²SCAN", "program": "dft", "energy_above_hull_meV_per_atom": 147, "magnetic_order": "none"}, "notes_on_the_results": {"notes": ["Without the coupling, neither edge is a threefold level that lies clear of the other bands, so no split-off energy is given.", "Spins at the valence edge: the band's two branches lie within 1 meV of each other. Near the zone-boundary point k = (0, 0, 1) they have no splitting that is linear in k, or one with a coefficient under 0.05 eV Å. The fit gives about 0.035, which is too small to be resolved here.", "Spins at the conduction edge: the band's two branches lie within 1 meV of each other. Near Γ they have no splitting that is linear in k, or one with a coefficient under 0.05 eV Å."]}, "run_times": {"this_property": ["r²SCAN+SOC single point with band energies (54 atoms, 16 k-points, with a search for the band edges over many further k-points): 9.5 min on 16 vCPUs (Intel Xeon)."]}}